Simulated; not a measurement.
{"formula": "Ba2SrO3", "space_group": "Immm", "property": "Seebeck coefficient against doping and temperature", "of": {"carriers": "electrons"}, "method": {"name": "Boltzmann equation at a constant relaxation time, on HSE06's bands with spin–orbit coupling, as our own script fitted them to its levels and r²SCAN's", "program": "The DFT code and BoltzTraP2 26.3.1"}, "notes": ["BoltzTraP2 interpolated the bands from 308 k-points that symmetry leaves distinct, and misses further points near the edges by about 1 meV.", "Each mass is that of one parabolic band with as many electrons and the same conductivity or Seebeck coefficient.", "The values without an axis are for grains of all orientations side by side.", "While one sign of carrier conducts, the coefficient depends on how the relaxation time changes with energy, and not on its length. The second set of values has scattering in proportion to the density of states, which in doped crystals missed measurements by more, nearly always falling short, and sometimes had the wrong sign.", "The highest power factor is sought among the dopings of 10¹⁷ to 10²¹ per cm³ that give the coefficient the carriers' own sign, and leave the Fermi level within 0.5 eV of the gap.", "Doping only moves the Fermi level in the static crystal's bands, which is crude at 10²¹ per cm³. Phonon drag and polarons are left out, and whether the crystal can be so doped or so heated isn't calculated.", "The remaining notes are on the crystal's structure and ground state.", "The gap in r²SCAN is typically 20 to 30% too narrow, by our tests."], "caution": "Some of these results are doubtful; see the notes after them.", "values": {"net_doping_per_cm3": [1e+18, 1e+19, 1e+20, 1e+21], "seebeck_coefficient_microvolt_per_K": {"300 K": [-459, -270, -129, -34], "600 K": [-586, -390, -208, -67], "900 K": [-648, -450, -258, -96]}, "seebeck_coefficient_with_scattering_by_density_of_states_microvolt_per_K": {"300 K": [-370, -182, -65, -23], "600 K": [-490, -296, -136, -46], "900 K": [-566, -370, -191, -67]}, "seebeck_coefficient_by_axis_microvolt_per_K": {"a": {"300 K": [-450, -261, -121, -36], "600 K": [-576, -380, -201, -69], "900 K": [-642, -444, -254, -98]}, "b": {"300 K": [-500, -312, -155, -39], "600 K": [-620, -423, -231, -74], "900 K": [-672, -474, -278, -103]}, "c": {"300 K": [-450, -262, -121, -26], "600 K": [-574, -378, -198, -56], "900 K": [-634, -437, -246, -86]}}, "conductivity_over_relaxation_time_1e18_per_ohm_m_s": {"300 K": [0.055, 0.55, 5.5, 51], "600 K": [0.054, 0.54, 5.4, 51], "900 K": [0.053, 0.53, 5.3, 50]}, "conductivity_over_relaxation_time_by_axis_1e18_per_ohm_m_s": {"a": {"300 K": [0.074, 0.73, 6.7, 58], "600 K": [0.067, 0.66, 6.4, 58], "900 K": [0.063, 0.63, 6.2, 57]}, "b": {"300 K": [0.028, 0.29, 3.9, 50], "600 K": [0.038, 0.39, 4.2, 49], "900 K": [0.043, 0.43, 4.5, 49]}, "c": {"300 K": [0.064, 0.64, 5.9, 47], "600 K": [0.058, 0.58, 5.6, 45], "900 K": [0.054, 0.54, 5.2, 44]}}, "fermi_level_above_the_conduction_band_bottom_eV": {"300 K": [-0.06, 0.0, 0.1, 0.34], "600 K": [-0.2, -0.08, 0.06, 0.33], "900 K": [-0.36, -0.18, 0.02, 0.32]}, "conductivity_mass_in_electron_masses": {"300 K": [0.51, 0.51, 0.52, 0.55], "600 K": [0.52, 0.52, 0.52, 0.56], "900 K": [0.53, 0.53, 0.53, 0.56]}, "seebeck_mass_in_electron_masses": {"300 K": [0.76, 0.8, 1.1, 1.1], "600 K": [1.0, 1.0, 1.1, 1.1], "900 K": [1.1, 1.1, 1.1, 1.1]}, "highest_power_factor_over_relaxation_time_1e10_W_per_m_K2_s": {"300 K": 9.7, "600 K": 28, "900 K": 50}, "doping_at_that_power_factor_per_cm3": {"300 K": 2e+20, "600 K": 3e+20, "900 K": 5e+20}, "seebeck_coefficient_at_that_power_factor_microvolt_per_K": {"300 K": -100, "600 K": -127, "900 K": -139}, "gap_of_these_bands_eV": 3.51}, "structure": {"cell": {"a": 3.813, "b": 5.417, "c": 11.556}, "sites": [["Ba", "4i", 0, 0, 0.3346], ["Sr", "2a", 0, 0, 0], ["O", "2d", 0.5, 0, 0.5], ["O", "4j", 0.5, 0, 0.154]], "relaxed_in": "r²SCAN", "starting_structure": "a calculated one from the Alexandria database"}, "ground_state": {"method": "r²SCAN", "program": "dft", "energy_above_hull_meV_per_atom": 21, "magnetic_order": "none"}, "notes_on_the_results": {"notes": ["The bands are r²SCAN's, corrected by a fit to HSE06's own levels at 63 k-points. Near the edges the fit misses a point that is left out of it by about 2 meV, on average.", "The bands have a gap of 3.51 eV, against a gap of 2.55 eV in r²SCAN with spin–orbit coupling.", "Within 0.3 eV of their bottom, the conduction bands have minima at the zone-boundary point k = (0, 0, 1) (one valley) and at the zone-boundary point k = (0.5, 0, 0.5) (2 valleys, 0.07 eV higher). Here k is in the reciprocal axes of the conventional cell. Valleys with a barrier of under 15 meV between them count as one."], "on_the_method": {"known_error": "In our only tests with gaps over 1 eV in r²SCAN, on three oxides and TiCoSb, whose gaps reach 2.2 eV, it fell short of all 14 measured coefficients, typically by a third."}}, "run_times": {"this_property": ["r²SCAN+SOC single point with band energies, 3 runs (6 atoms, 72 k-points): from 11 s (bands at 93 k-points) to 16 s (bands at 65 k-points) on 16 vCPUs (AMD EPYC), summing to 42 s.", "r²SCAN+SOC single point with band energies, 3 runs (6 atoms, 72 k-points): from 15 s (bands at 15 k-points) to 18 s (bands at 28 k-points) on 4 vCPUs (AMD EPYC), summing to 49 s.", "Gaussian-process model of a hybrid's correction to the bands, 3 runs: 1 to 2 s each on 4 vCPUs (AMD EPYC), summing to 5 s.", "HSE06+SOC single point with band energies, 2 runs (6 atoms, 48 k-points, light settings): 51 s (bands at 20 k-points) and 57 s (bands at 28 k-points) on 16 vCPUs (AMD EPYC).", "BoltzTraP2, band interpolation and Boltzmann transport (6 atoms, 9 bands, 308 irreducible k-points): 6 s on 4 vCPUs (AMD EPYC).", "BoltzTraP2, band interpolation and search for valleys (6 atoms, 9 bands, 308 irreducible k-points): 3 s on 4 vCPUs (AMD EPYC).", "Together these used 44 vCPU-minutes."]}}